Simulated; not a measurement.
{"title": "SiH₃CH₃(g) → SiH₂CH₃* + H*, at the two atoms of one dimer (bare Ge and bare P) on Ge(001)-2×1", "sort": "dissociative adsorption", "process": "epitaxy on Ge from the vapour, or its doping, pretreatment or contamination", "equation": "SiH₃CH₃(g) → SiH₂CH₃* + H*", "surface": "Ge(001)-2×1: rows of dimers, eight to a cell. It is clean. The site is the two atoms of one dimer (Ge and P), which are bare. In the equation, * marks a group on the surface.", "molecules": ["methylsilane"], "series": [{"series": "dissociative adsorption, as the site's atoms change (reaction: SiH₃CH₃(g) → SiH₂CH₃* + H*; crystal: Ge; face: (001)-2×1; cover of the other sites: none; site: the two atoms of one dimer)", "what_changes": "the site's atoms", "here": "at the two atoms of one dimer (bare Ge and bare P)"}, {"series": "dissociative adsorption, as the reaction changes (crystal: Ge; face: (001)-2×1; cover of the other sites: none; at the two atoms of one dimer (bare Ge and bare P))", "what_changes": "the reaction", "here": "SiH₃CH₃(g) → SiH₂CH₃* + H*"}], "method": {"slab": "The slab has 7 atomic layers, and was built at the bulk's r²SCAN+rVV10 lattice constants. Its lowest two layers are held, as is the underside's ending of H. The top's reconstruction and cover were chosen, and weren't tested against others. For this record DFT relaxed all but the 64 held atoms of the slab's 144 (Ge₁₁₁PH₃₂), in a periodic cell of 16.00 by 16.00 Å at 90° (2.56 nm²) that is 27.5 Å high.", "dft": "Plane-wave PAW DFT in our DFT code, with a cutoff of 510 eV (around which the plane waves fade out), the single k-point (0.25, 0.25), Gaussian smearing of 0.02 eV and a dipole correction. Each gas is one molecule in a box, at the same cutoff. Structures were converged on r²SCAN+rVV10's own forces, to 0.03 eV/Å unless a doubt says otherwise, by our optimiser, in which a learned potential only chooses the next point. Each energy is then a single point with a search for lower electronic states, magnetic ones included. The values in HSE06-D3(BJ), rev-vdW-DF2 and RPBE are such single points on r²SCAN+rVV10's structures, and not those methods' own minima or saddles. RPBE has no dispersion term, so can put a state that dispersion binds, as it does a large adsorbed molecule, far too high.", "search": "Paths were searched with the potential PET-MAD (PET-MAD-S 1.6, learned from r²SCAN without spin), with D3(BJ) added. From 2 choices of reacting atoms it relaxed 214 poses with the bonds half made, tried to climb from 34 of them to saddles, and drove the bonds from 20 other starts, and found 18 paths, repeats included. The choices were of these sorts: SiH₂CH₃ goes to the Ge atom and H to the P atom; SiH₂CH₃ goes to the P atom and H to the Ge atom. Some of those tries were on this slab with its other bare atoms of group IV capped by H, since the potential can let them catch the fragments. A saddle from there was only a first guess on the bare slab. 4 of the lowest paths were then tried in DFT. The record gives one that runs downhill from the gas if there is one, and otherwise the lowest, preferring those without side reactions. Each saddle has a negative curvature in DFT, and was followed down on both sides. A lower path, or another reaction altogether, may exist. Any barrier between the gas and the path's start wasn't searched for in DFT.", "zero_point_terms": "They are harmonic, from the vibrations of 14 atoms at and around the reacting bonds, with all the others held. Each is for r²SCAN+rVV10's own states, and needn't suit a method whose value is between others.", "warnings": "The optimiser's points go through the program's interface for dynamics, which can warn of a trajectory's energy whenever the search jumps to an unrelated structure. A real change of electronic state at a given structure shows against its single point, and is then listed as a doubt."}, "known_errors": ["This sort of step missed our check against measurements. Against 3 measured activation energies of hydrides' and HCl's sticking on Si(001) and Ge(001), with zero-point terms added and the lowest of our mechanisms for each, r²SCAN+rVV10 was off by 0.33 eV on average (98% of their mean size), and too low in each. On the same structures the error was 0.26 eV (77%) in HSE06-D3(BJ), 0.21 eV (62%) in rev-vdW-DF2, 0.19 eV (57%) in RPBE. An apparent activation energy of sticking is only a rough measure of the saddle's energy from the gas.", "In 94 random steps of this kind, a second search with two to four times the tries found a path more than 0.1 eV lower, or one with no barrier, in 6, where barriers averaged 1.0 eV. Six slower ones hadn't ended, and neither search can find a mechanism that wasn't among its routes.", "On our structures, mostly of non-metals, VASP's single points repeated 133 of r²SCAN+rVV10's barriers to 0.008 eV on average (1% of their mean size), and 159 reaction energies to 0.012 eV (1%). A finer k-mesh moved such values by under 0.01 eV on average (under 1%), and by 0.17 eV at most.", "Energies are electronic ones, extrapolated to no smearing, with no zero-point, thermal or entropy terms and no spin–orbit coupling. They hold for this slab and coverage, and the slab's size wasn't varied for this case."], "reacting_bonds": {"site_and_mechanism": "SiH₂CH₃ goes to the P atom and H to the Ge atom", "bonds_to_form": ["Si145–P12", "H150–Ge11"], "bonds_to_break": ["Si145–H150"]}, "outcome": "One saddle was found on the path.", "values": [{"quantity": "barrier", "definition": "The energy of the saddle less that of the path's start.", "eV": {"r²SCAN+rVV10": 0.42, "HSE06-D3(BJ)": 0.4, "rev-vdW-DF2": 0.47, "RPBE": 0.53}, "agreement": "The slab's 3 methods with dispersion span 0.07 eV, or 17% of r²SCAN+rVV10's value.", "zero_point_term_to_add_eV": {"r²SCAN+rVV10": -0.03}}, {"quantity": "saddle's energy from the gas", "definition": "The energy of the saddle less that of the reactants apart. It's negative where the saddle lies below the gas's level.", "eV": {"r²SCAN+rVV10": -0.02, "HSE06-D3(BJ)": -0.15, "rev-vdW-DF2": 0.11, "RPBE": 0.55}, "agreement": "The slab's 3 methods with dispersion disagree on the sign, and span 0.26 eV.", "zero_point_term_to_add_eV": {"r²SCAN+rVV10": 0.0}}, {"quantity": "reverse barrier", "definition": "The energy of the saddle less that of the path's end.", "eV": {"r²SCAN+rVV10": 1.44, "HSE06-D3(BJ)": 1.48, "rev-vdW-DF2": 1.34, "RPBE": 1.32}, "agreement": "The slab's 3 methods with dispersion span 0.14 eV, or 10% of r²SCAN+rVV10's value.", "zero_point_term_to_add_eV": {"r²SCAN+rVV10": -0.04}}, {"quantity": "adsorption energy", "definition": "The energy of the path's start less that of the reactants apart. It's negative where the gas binds, before it reacts. Only places near the reacting sites were searched.", "eV": {"r²SCAN+rVV10": -0.44, "HSE06-D3(BJ)": -0.55, "rev-vdW-DF2": -0.36, "RPBE": 0.02}, "agreement": "The slab's 3 methods with dispersion agree on the sign, and span 0.19 eV, or 43% of r²SCAN+rVV10's value.", "zero_point_term_to_add_eV": {"r²SCAN+rVV10": 0.03}}, {"quantity": "reaction energy", "definition": "The energy of the path's end less that of the reactants apart. It's negative where the step releases energy. The product is the minimum in which this path ends, and may not be the lowest.", "eV": {"r²SCAN+rVV10": -1.46, "HSE06-D3(BJ)": -1.63, "rev-vdW-DF2": -1.22, "RPBE": -0.77}, "agreement": "The slab's 3 methods with dispersion agree on the sign, and span 0.41 eV, or 28% of r²SCAN+rVV10's value. RPBE, without dispersion, has the same sign as r²SCAN+rVV10.", "zero_point_term_to_add_eV": {"r²SCAN+rVV10": 0.04}}], "rate_constants": {"about": "log₁₀ of rates in s⁻¹ over one saddle at one site, by harmonic transition-state theory. Each takes its method's energies, and r²SCAN+rVV10's quantum vibrations of the atoms that the zero-point terms cover, with those under 50 cm⁻¹ raised to that. The spread is that of the methods with dispersion. It isn't the whole error, since tunnelling, other paths, anharmonic motion and the other atoms' entropy are left out. None is given where a barrier is too low for the theory, or from a molecule that the method binds by under 3kT. They haven't been checked against measurements, and aren't rates of growth or etching.", "tables": [{"of": "From the gas over the saddle. It's for a free site and an ideal gas at 1 Torr, and holds while adsorbed molecules mostly desorb again. None is given where they would mostly fill the site.", "rates": [{"celsius": 300, "log10_per_second": {"r²SCAN+rVV10": 1.0, "HSE06-D3(BJ)": 2.2, "rev-vdW-DF2": -0.1, "RPBE": -4.0}, "spread_in_decades": 2.3}, {"celsius": 400, "log10_per_second": {"r²SCAN+rVV10": 1.1, "HSE06-D3(BJ)": 2.1, "rev-vdW-DF2": 0.1, "RPBE": -3.2}, "spread_in_decades": 2.0}, {"celsius": 500, "log10_per_second": {"r²SCAN+rVV10": 1.1, "HSE06-D3(BJ)": 2.0, "rev-vdW-DF2": 0.3, "RPBE": -2.6}, "spread_in_decades": 1.7}]}, {"of": "From the path's start over the saddle. The molecule can desorb instead, so this doesn't rank gases by how readily they react.", "rates": [{"celsius": 300, "log10_per_second": {"r²SCAN+rVV10": 8.5, "HSE06-D3(BJ)": 8.7, "rev-vdW-DF2": 8.1, "RPBE": null}, "spread_in_decades": 0.6}, {"celsius": 400, "log10_per_second": {"r²SCAN+rVV10": 9.0, "HSE06-D3(BJ)": 9.2, "rev-vdW-DF2": 8.6, "RPBE": null}, "spread_in_decades": 0.6}, {"celsius": 500, "log10_per_second": {"r²SCAN+rVV10": 9.4, "HSE06-D3(BJ)": 9.5, "rev-vdW-DF2": 9.1, "RPBE": null}, "spread_in_decades": 0.4}]}, {"of": "Backwards from the path's end over the saddle.", "rates": [{"celsius": 300, "log10_per_second": {"r²SCAN+rVV10": 0.3, "HSE06-D3(BJ)": -0.1, "rev-vdW-DF2": 1.2, "RPBE": 1.3}, "spread_in_decades": 1.3}, {"celsius": 400, "log10_per_second": {"r²SCAN+rVV10": 2.2, "HSE06-D3(BJ)": 1.8, "rev-vdW-DF2": 2.9, "RPBE": 3.0}, "spread_in_decades": 1.1}, {"celsius": 500, "log10_per_second": {"r²SCAN+rVV10": 3.5, "HSE06-D3(BJ)": 3.2, "rev-vdW-DF2": 4.2, "RPBE": 4.3}, "spread_in_decades": 1.0}]}]}, "notes": ["HSE06-D3(BJ)'s values are less sure, since the program warned of the surface before the step (gap may close)."], "states": {"about": "All of these are r²SCAN+rVV10's, unless a key names another method. An atom's number is its place in the cell, and a bonded neighbour is any atom within about 1.3 times the sum of the covalent radii, which at a saddle can be a mere contact. Energies count from the surface before the step, with any arriving gas far away. An imaginary wavenumber is from DFT's curvature along a direction that the optimiser's model gave, so its size is a lower limit. Stiff vibrations are the harmonic ones above 1300 cm⁻¹, of the atoms around the reacting bonds alone. Bader's charges are left out where their basins were doubtful, and on a slab with covalent bonds between like atoms, where their signs can mislead. Löwdin's are on another scale, and are too positive by the electrons that their orbitals miss, as their mean shows. Atoms' moments are Hirshfeld's. A slab's gap and edges are those of the whole thin slab at its k-points, surface states and underside included, so they aren't the material's own. Those points omit Γ, so they can overstate even the slab's gap, and serve only to compare states. Where a molecule has no bound empty level, its LUMO is a state of its box. The dipole is the whole cell's, and is positive where its positive end is on top.", "in_order": [{"state": "the surface before the step", "is": "a minimum", "bonded_neighbours_Å": {"Ge11": "P12 2.35, Ge23 2.44, Ge27 2.44", "P12": "Ge11 2.35, Ge28 2.39, Ge24 2.39"}, "loewdin_charges_e": {"Ge11": 0.17, "P12": -0.09, "mean of all atoms": 0.03}, "moments_muB": {"cell": 1.0, "Ge11": 0.24, "Ge8": 0.16, "Ge16": 0.16}, "gap_eV": {"r²SCAN+rVV10": 0.25, "HSE06-D3(BJ)": 0.4}, "band_edges_from_the_vacuum_eV": {"r²SCAN+rVV10": {"highest_filled": -4.67, "lowest_empty": -4.42}, "HSE06-D3(BJ)": {"highest_filled": -4.57, "lowest_empty": -4.17}}, "dipole_e_Å": -0.16}, {"state": "the arriving gas", "is": "a molecule of SiCH₆", "lengths_Å": {"Si145–H150": 1.48}, "stiff_vibrations_per_cm": [1457, 1458, 2216, 2217, 2221, 3039, 3117, 3118], "bonded_neighbours_Å": {"Si145": "H152 1.48, H151 1.48, H150 1.48, C146 1.87", "H150": "Si145 1.48"}, "loewdin_charges_e": {"Si145": 0.74, "H150": -0.1, "mean of all atoms": 0.04}, "homo_lumo_gap_eV": {"r²SCAN+rVV10": 8.06, "HSE06-D3(BJ)": 8.33}}, {"state": "the path's start", "is": "a minimum", "energy_eV": -0.44, "lengths_Å": {"Si145–P12": 3.68, "H150–Ge11": 1.92, "Si145–H150": 1.54}, "stiff_vibrations_per_cm": [1441, 1450, 1865, 2230, 2253, 3032, 3109, 3120], "bonded_neighbours_Å": {"Ge11": "H150 1.92, P12 2.39, Ge23 2.47, Ge27 2.47", "P12": "Ge28 2.37, Ge11 2.39, Ge24 2.40", "Si145": "H152 1.48, H151 1.48, H150 1.54, C146 1.85", "H150": "Si145 1.54, Ge11 1.92"}, "loewdin_charges_e": {"Ge11": 0.26, "P12": -0.14, "Si145": 0.82, "H150": -0.1, "mean of all atoms": 0.03}, "moments_muB": {"cell": 1.0, "Ge8": 0.54}, "gap_eV": {"r²SCAN+rVV10": 0.43, "HSE06-D3(BJ)": 0.73}, "dipole_e_Å": 0.26}, {"state": "the saddle", "is": "a saddle", "energy_eV": -0.02, "lengths_Å": {"Si145–P12": 2.61, "H150–Ge11": 1.67, "Si145–H150": 1.76}, "angles_deg": {"H150–Si145–P12": 76, "Si145–H150–Ge11": 125}, "imaginary_wavenumber_per_cm": 178, "stiff_vibrations_per_cm": [1438, 1446, 1588, 2111, 2171, 3024, 3095, 3128], "bonded_neighbours_Å": {"Ge11": "H150 1.67, P12 2.41, Ge27 2.47, Ge23 2.48", "P12": "Ge28 2.37, Ge24 2.41, Ge11 2.41, Si145 2.61", "Si145": "H152 1.49, H151 1.50, H150 1.76, C146 1.86, P12 2.61", "H150": "Ge11 1.67, Si145 1.76"}, "loewdin_charges_e": {"Ge11": 0.21, "P12": -0.1, "Si145": 0.8, "H150": -0.06, "mean of all atoms": 0.03}, "moments_muB": {"cell": 1.0, "Ge8": 0.54}, "gap_eV": {"r²SCAN+rVV10": 0.43, "HSE06-D3(BJ)": 0.73}, "dipole_e_Å": 0.07}, {"state": "the path's end", "is": "a minimum", "energy_eV": -1.46, "lengths_Å": {"Si145–P12": 2.26, "H150–Ge11": 1.55, "Si145–H150": 3.45}, "stiff_vibrations_per_cm": [1444, 1449, 2016, 2194, 2202, 3027, 3106, 3116], "bonded_neighbours_Å": {"Ge11": "H150 1.55, P12 2.45, Ge27 2.47, Ge23 2.48", "P12": "Si145 2.26, Ge28 2.38, Ge24 2.42, Ge11 2.45", "Si145": "H151 1.49, H152 1.49, C146 1.86, P12 2.26", "H150": "Ge11 1.55"}, "loewdin_charges_e": {"Ge11": 0.14, "P12": 0.01, "Si145": 0.72, "H150": -0.03, "mean of all atoms": 0.03}, "moments_muB": {"cell": 1.0, "Ge8": 0.53}, "gap_eV": {"r²SCAN+rVV10": 0.47, "HSE06-D3(BJ)": 0.78}, "dipole_e_Å": 0.13}]}, "structures": {"about": "Positions in Å of the reacting groups and the atoms that hold them, with the vacuum along +z. The slab is periodic in its plane, so two bonded atoms may be printed a cell apart. The minima and saddles are r²SCAN+rVV10's.", "the path's start": "Ge11 8.95 7.99 14.87; P12 11.29 7.99 15.31; Ge23 8.15 5.79 14.09; Ge24 11.86 6.02 14.05; Ge27 8.14 10.18 14.08; Ge28 11.87 9.89 14.02; Si145 8.94 8.14 18.13; C146 9.86 6.61 18.63; H147 10.24 6.73 19.65; H148 9.20 5.74 18.61; H149 10.70 6.43 17.97; H150 8.39 7.95 16.70; H151 7.70 8.37 18.92; H152 9.76 9.37 18.08", "the saddle": "Ge11 8.84 7.99 14.97; P12 11.24 7.99 15.18; Ge23 8.14 5.78 14.10; Ge24 11.86 5.98 14.03; Ge27 8.13 10.18 14.08; Ge28 11.88 9.94 14.00; Si145 10.33 8.33 17.61; C146 11.29 6.87 18.27; H147 11.27 6.90 19.37; H148 10.81 5.94 17.96; H149 12.31 6.86 17.91; H150 8.89 8.03 16.65; H151 9.22 8.55 18.59; H152 10.98 9.66 17.52", "the path's end": "Ge11 8.76 8.00 15.19; P12 11.20 8.00 15.08; Ge23 8.15 5.85 14.13; Ge24 11.86 5.93 14.01; Ge27 8.14 10.13 14.10; Ge28 11.87 9.99 13.96; Si145 12.01 8.20 17.17; C146 11.53 6.76 18.25; H147 11.89 6.92 19.26; H148 10.44 6.64 18.28; H149 11.96 5.83 17.87; H150 8.59 8.03 16.73; H151 11.48 9.49 17.67; H152 13.49 8.31 17.02"}, "run_times": ["relaxations with the learned potential PET-MAD and D3(BJ) (144 atoms): 40 s on 8 vCPUs (AMD EPYC).", "a run of our DFT code that needed more memory (144 atoms): 1,071 s on 16 vCPUs (Intel Xeon).", "r²SCAN+rVV10 relaxation in our DFT code, with the learned potential PET-MAD choosing the steps (144 atoms): 267 s on 32 vCPUs (AMD EPYC).", "r²SCAN+rVV10 single point in our DFT code, with a search for lower electronic states, 9 runs (144 to 152 atoms): 416 to 1,495 s each on 16 vCPUs (AMD EPYC, Intel Xeon).", "r²SCAN+rVV10 relaxation in our DFT code, with the learned potential PET-MAD choosing the steps, 5 runs (144 to 152 atoms): 626 to 1,881 s each on 16 vCPUs (AMD EPYC, Intel Xeon).", "search for the step's paths with the learned potential PET-MAD and D3(BJ), 2 runs (152 to 166 atoms): 2,456 to 2,874 s each on 16 vCPUs (AMD EPYC, Intel Xeon).", "r²SCAN+rVV10 relaxation of a molecule in our DFT code, with the learned potential PET-MAD choosing the steps (8 atoms): 19 s on 8 vCPUs (AMD EPYC).", "r²SCAN+rVV10 single point of a molecule in our DFT code, with a search for lower electronic states (8 atoms): 18 s on 8 vCPUs (AMD EPYC).", "r²SCAN+rVV10 search for saddles and their ends in our DFT code, with the learned potential PET-MAD choosing the steps (152 atoms): 12,921 s on 16 vCPUs (Intel Xeon).", "rev-vdW-DF2 single point of a molecule in our DFT code, with a search for lower electronic states (8 atoms): 14 s on 8 vCPUs (AMD EPYC).", "RPBE single point of a molecule in our DFT code, with a search for lower electronic states (8 atoms): 9 s on 8 vCPUs (AMD EPYC).", "HSE06-D3(BJ) single point of a molecule in our DFT code, with a search for lower electronic states (8 atoms): 14 s on 8 vCPUs (AMD EPYC).", "rev-vdW-DF2 single point in our DFT code, with a search for lower electronic states (144 atoms): 468 s on 16 vCPUs (AMD EPYC).", "RPBE single point in our DFT code, with a search for lower electronic states (144 atoms): 399 s on 16 vCPUs (AMD EPYC).", "HSE06-D3(BJ) single point in our DFT code, with a search for lower electronic states (144 atoms): 44 s on one H100.", "rev-vdW-DF2 single points on 3 structures in our DFT code, with a search for lower electronic states (152 atoms): 2,930 s on 16 vCPUs (Intel Xeon).", "RPBE single points on 3 structures in our DFT code, with a search for lower electronic states (152 atoms): 860 s on 16 vCPUs (AMD EPYC).", "HSE06-D3(BJ) single points on 3 structures in our DFT code, with a search for lower electronic states (152 atoms): 145 s on one H100.", "r²SCAN+rVV10 force constants by finite differences in our DFT code, 4 runs (144 to 152 atoms): 2,144 to 14,856 s each on 16 vCPUs (AMD EPYC, Intel Xeon).", "r²SCAN+rVV10 force constants by finite differences in our DFT code (8 atoms): 98 s on 8 vCPUs (AMD EPYC)."]}